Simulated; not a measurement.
{"formula": "Mg6Ir2Zn", "space_group": "P4_2/mnm", "property": "orbital make-up of the electronic states", "method": {"name": "r²SCAN, with Löwdin's projections of the states", "program": "our DFT code", "known_error": "In our tests on 61 crystals, our DFT code and VASP agreed within 0.05 eV on a centre and 1 point on a share nine times in ten, but another choice of orbitals often changes a share by 10 to 60% of itself, and typically moves a centre by 0.1 eV, or by 0.3 for an early metal's d and 0.7 for a metal's p."}, "notes": ["Our DFT code projects the states on free atoms' orbitals, made orthogonal by Löwdin's method, and our own script averages over energy, so counts and shares are approximate.", "A shell's centre is the mean energy of the middle 80% of its filled states, over all its element's atoms, and its marks are the means around their 10% and 90% points. Its count includes its share of the bonds, so a formally empty shell has one too.", "In our tests against measurement (in arXiv:1505.05245 and arXiv:2007.11150), r²SCAN put the d states of Zn and Cd 1.6 to 3.2 eV too high.", "Energies are from the Fermi level, and states are counted down to −12 eV, or −17 for Zn 3d. A shell may have gaps between its marks, so its centre is a mean and needn't be a level. Weight in a distant band can pull a mark far out, and the centre too.", "Densities of states are of both spins, and are converged to about 5%, except beside narrow peaks and in dips. Those at the Fermi level are averaged over about 0.1 eV, so beside a steep edge they take in its tail.", "These states are calculated without spin–orbit coupling, which would split Ir 5d."], "caution": "Some of these results are doubtful; see the notes after them.", "structure": {"cell": {"a": 8.445, "c": 4.245}, "sites": [["Mg", "4f", 0.3529, 0.3529, 0], ["Mg", "8i", 0.016, 0.3155, 0], ["Ir", "4g", 0.3189, 0.6811, 0], ["Zn", "2a", 0, 0, 0]], "relaxed_in": "r²SCAN", "starting_structure": "a calculated one from the Alexandria database"}, "values": {"filled_shells": {"Ir 5d": {"electrons_per_atom": 8.8, "centre_eV": -2.29, "lower_mark_eV": -3.5, "upper_mark_eV": -1.2}, "Zn 3d": {"electrons_per_atom": 10.0, "centre_eV": -7.92, "lower_mark_eV": -8.0, "upper_mark_eV": -7.8}}, "states_at_the_fermi_level_per_eV_per_atom": 0.28, "mean_states_per_eV_per_atom_in_ranges_from_the_fermi_level": {"−1.5 to 0 eV": 0.41, "−0.3 to 0 eV": 0.29, "0 to 0.3 eV": 0.31, "0 to 1.5 eV": 0.33}, "shares_at_the_fermi_level_percent": {"Ir 5d": 31, "the rest": 69}, "states_at_the_fermi_level_per_eV_per_atom_of_its_element": {"Ir 5d": 0.39, "Zn 3d": 0.003}}, "ground_state": {"method": "r²SCAN", "program": "our DFT code", "energy_above_hull_meV_per_atom": 80, "magnetic_order": "none"}, "notes_on_the_results": {"notes": ["Within 1.5 eV of the Fermi level the density of states, per eV and atom and averaged over about 0.1 eV, is highest (0.73) at the lower end of that range. Within 1.5 eV of the Fermi level it is lowest (0.27) at −0.10 eV.", "The rest of the states lies in shells that aren't named, such as most elements' outer s, or in no orbital, as between the atoms. At the Fermi level it is so large that the named shells are a poor description. Most metals' empty p shells aren't projected on, so their neighbours' counts and shares take in part of that weight."]}, "run_times": {"this_property": ["Our DFT code, r²SCAN single point with density of states (18 atoms, 225 k-points, 1,024-point k-mesh for the density of states): 40 s on 16 vCPUs (Intel Xeon)."]}}